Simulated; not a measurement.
{"formula": "AgGaGeS4", "space_group": "I-4", "property": "point defect", "of": {"defect": "Ga on Ge's site"}, "method": {"name": "r²SCAN supercell at one k-point, searched from several starting structures in PBEsol, corrected for its size, and set against HSE06's band edges", "program": "VASP 6.6.1, with our DFT code for the band edges and the permittivity, and pydefect 0.10.1 for the correction", "known_error": "This sort of defect wasn't checked systematically, but donors' levels deeper than 0.1 eV were 0.4 eV from measured ones on average, and anion vacancies' 0.6 eV, and localised holes were up to 0.8 eV too deep; formation energies were 0.5 eV off for Schottky and Frenkel pairs, nearly all in halides, and a like calculation of neutral oxygen vacancies was 0.8 eV off."}, "notes": ["Charges from +3 to −1 were calculated, in a supercell of 56 atoms whose images lie 11.5 Å apart. There, at one mean-value k-point, away from Γ, VASP relaxed 16 defect structures with PBEsol, and then, with r²SCAN, the best at each charge that the defect held. A relaxation stops, often at its first step in the second functional, once it is predicted to gain under 4 meV more in the first or 8 meV in the second, and that gain is counted. One that runs out of steps may have up to 50 meV left. The size correction (after Kumagai and Oba) uses a static permittivity of 8.4 to 8.8 by axis.", "The remaining notes are on the crystal's structure and ground state.", "r²SCAN puts Cu's and Ag's filled d levels too high, so such a compound's gap is typically 0.6 to 1.1 eV too narrow, and can close."], "caution": "Some of these results are doubtful; see the notes after them.", "values": {"host_band_gap_eV": 3.07, "stable_charges": [0, -1], "further_charges_may_be_stable": true, "transition_levels": [{"charges": "0/-1", "above_valence_band_eV": 0.63, "below_conduction_band_eV": 2.44, "kind": "hole localised at the defect"}], "formation_energy_with_fermi_level_at_valence_band_top_eV": {"+1": 1.29, "0": 0.98, "-1": 1.61}, "formation_energy_with_fermi_level_in_mid_gap_eV": 0.08, "growth_for_these_energies": {"favours_the_defect": "most", "chemical_potentials_from_elements_at_0_K_eV": {"Ga": -2.03, "Ge": -1.21}, "in_equilibrium_with": ["elemental S", "solid AgGaS₂ from the Materials Project", "solid Ga₂S₃ from the Materials Project"]}, "opposite_growth": {"chemical_potentials_from_elements_at_0_K_eV": {"Ga": -1.33, "Ge": 0.0}, "in_equilibrium_with": ["elemental Ag", "solid GeS₂ from the Materials Project"], "adds_to_formation_energy_eV": 0.51}, "unpaired_electrons": {"0": 1, "-1": 0}}, "structure": {"cell": {"a": 5.737, "c": 9.675}, "sites": [["Ag", "2a", 0, 0, 0], ["Ga", "2b", 0, 0, 0.5], ["Ge", "2c", 0, 0.5, 0.25], ["S", "8g", 0.2187, 0.2435, 0.3646]], "relaxed_in": "r²SCAN", "starting_structure": "a calculated one from the Alexandria database"}, "ground_state": {"method": "r²SCAN", "program": "our DFT code", "energy_above_hull_meV_per_atom": 0, "magnetic_order": "none"}, "notes_on_the_results": {"notes": ["Aligned by the mean electrostatic potential, HSE06's valence-band top lies 0.52 eV below r²SCAN's, and its conduction-band bottom 0.22 eV above r²SCAN's, whose gap is 2.33 eV with the supercell's settings. Unless it is said below, a deep level stays put while those edges move, so its depth changes by that edge's shift.", "At the level (0/−1) the hole is localised on and around one Ag (one with 4 S neighbours). Its energy is taken from the orbital that it empties, in the distorted cell with that orbital filled, since r²SCAN would spread it out, and moves with the valence-band top from r²SCAN to HSE06. In our tests holes that spread this far over their neighbours came out 0.2 to 0.3 eV too deep in a cell of the usual size. It isn't known whether the defect can turn positive, since no starting structure put a second hole into the first one's distortion.", "At a charge of −1, it has 4 S at 2.28 Å, where Ge had 4 S at 2.23 Å. At a charge of 0 the defect has the localised hole. 38% of its orbital is on one Ag, with 38% in all on three S nearby. The Ag's 4 bonds to S, of 2.52 to 2.57 Å, shorten by between 0.01 and 0.06 Å.", "At a charge of +1 it or the atoms near it can rearrange, but the best such structure that was found misses being stable by 0.31 eV where it comes nearest: it has 4 S at 2.19 to 2.50 Å, where Ge had 4 S at 2.23 Å, and lies 0.5 Å off the site, and one S atom has moved 1.1 Å off its site, and two S have formed a bond of 2.14 Å.", "The following capture's numbers are only for information, and aren't settled, since the carrier is loosely trapped, and in GaN such a one's emission came out 0.8 eV too low. At a charge of 0 the defect can capture an electron from the conduction-band bottom, which frees 2.44 eV. The atoms then move, by 2.8 amu^½ Å in mass-weighted distance, and give 0.25 eV to phonons, so the emission peaks at 2.19 eV. Of that relaxation, 0.10 eV is the correction for the cell's size, mostly for the ions' polarisation beyond it. The motion and its forces are only those within the cell. By the forces that set off that motion, the phonons' mean energy is 31 meV, and so the Huang–Rhys factor is 8.2. That makes the band 0.21 eV wide at half its height in the cold, and 0.28 eV at 300 K. The two states' parabolas cross 4.7 eV up, which is the classical barrier to capture without light. Any error in HSE06's gap passes into these energies.", "With the Fermi level less than 1.46 eV below the conduction-band bottom its energy is below zero, so it would form until it had pushed the Fermi level back.", "Only the nearest neighbours are listed, so longer bonds may be left out. HSE06 often makes so wide a gap too narrow, by a few tenths of an eV or, in the widest, by over 2 eV, so levels may lie further from one edge or both than is given, and one just inside the true gap may be missed. The edges' error also passes into the formation energies of charged states, and of those with a shallow or localised carrier.", "The remaining notes are on the crystal's structure and ground state.", "Learned potentials relaxed some other structures of this formula and put them higher, and DFT didn't calculate them, so one may still be lower."]}, "run_times": {"this_property": ["Our DFT code, r²SCAN single point (7 atoms, 4×4×4 k-mesh): 5 s on 4 vCPUs (AMD EPYC).", "Our DFT code, HSE06 single point with band energies (7 atoms, 4×4×4 k-mesh, bands at 3 k-points): 47 s on 16 vCPUs (AMD EPYC).", "Our DFT code, r²SCAN single point with band energies (7 atoms, 5×5×5 k-mesh, bands at 4 k-points): 8 s on 4 vCPUs (AMD EPYC).", "Our DFT code, r²SCAN DFPT Γ-point phonons, permittivity and Born charges with their ground state (7 atoms, 5×5×5 k-mesh, further k-points of its own for the field's response): 24 s on 16 vCPUs (AMD EPYC).", "pydefect, finite-size charge corrections, 21 runs: 2 to 5 s each on 4 vCPUs (Intel Xeon), summing to 54 s.", "Its runs, timed or not, include those on the perfect crystal, and any on an element, but not those behind its hull of competing phases."]}}